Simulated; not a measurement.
{"formula": "MgPdBi", "space_group": "F-43m", "property": "electron–phonon coupling and superconductivity", "method": {"name": "Harmonic phonons and their coupling to the electrons by linear response in r²SCAN, without spin–orbit coupling, and then the isotropic Eliashberg equations, with an assumed μ* of 0.13, the conventional value (arXiv:cond-mat/9604124), which we take at the phonons' root mean square energy", "program": "dft", "known_error": "In our tests on 39 superconductors it gave 0.3 to 5.5 times the measured transition temperature, and typically 1.3 times, on 20 its λ was typically 1.5 times the value inferred from experiment, and a few metals that hardly superconduct, or don't, got transitions of up to 12 K."}, "notes": ["The mesh of phonons stands for a supercell 14 Å wide. The electrons' smearing of 0.4 eV, with which the phonons were calculated, can hide a weak charge-density wave. For the sums over the Fermi surface, the phonons and their coupling were interpolated onto a much denser mesh.", "Spin–orbit coupling is left out, which may matter with Bi.", "A transition temperature of zero means that none was found down to 0.1 K."], "caution": "Some of these results are doubtful; see the notes after them.", "values": {"electron_phonon_coupling_lambda": 0.35, "lambda_by_the_element_that_moves": {"Mg": 0.07, "Pd": 0.12, "Bi": 0.16}, "three_lowest_branches_share_of_lambda_percent": 53, "most_strongly_coupled_share_of_the_zone_that_gives_half_of_lambda_percent": 38, "superconducting_temperature_K": 0.0, "superconducting_temperature_at_other_mu_star_K": {"0.10": 0.18, "0.16": 0}, "superconducting_temperature_anisotropic_K": 0.0, "sommerfeld_coefficient_with_phonon_enhancement_mJ_per_K2_per_mol_of_formula_units": 3.5, "states_of_both_spins_at_fermi_level_per_eV_per_atom": 0.37, "plasma_energy_eV": 6.0, "root_mean_square_fermi_speed_1e6_m_per_s": 0.91, "coupling_weighted_logarithmic_mean_phonon_energy_meV": 11, "coupling_weighted_root_mean_square_phonon_energy_meV": 14, "lambda_times_mean_square_phonon_energy_meV2": 72, "phonon_energy_below_which_half_of_lambda_lies_meV": 11, "highest_phonon_energy_meV": 26}, "structure": {"cell": {"a": 6.461}, "sites": [["Mg", "4a", 0, 0, 0], ["Pd", "4c", 0.25, 0.25, 0.25], ["Bi", "4b", 0.5, 0.5, 0.5]], "relaxed_in": "r²SCAN", "starting_structure": "a calculated one, made by putting other elements into a structure from the Materials Project or the Crystallography Open Database and relaxing it with the learned potential PET-OMat"}, "ground_state": {"method": "r²SCAN", "program": "dft", "energy_above_hull_meV_per_atom": 0, "magnetic_order": "none"}, "notes_on_the_results": {"notes": ["With an eighth of the points on the mesh for the Fermi surface, λ comes out within 1%. The full mesh's density of states is within 3% of the converged one. The phonons' own mesh wasn't refined. The phonons were calculated directly at none of the wavevectors that would double the primitive cell, so an instability there could be missed."]}, "run_times": {"this_property": ["r²SCAN single point (3 atoms, 5×5×5 k-mesh): 4 s on 4 vCPUs (Intel Xeon).", "r²SCAN relaxation, 2 runs (3 atoms, 2 steps): 6 s (8×8×8 k-mesh) and 12 s (15×15×15 k-mesh) on 4 vCPUs (Intel Xeon).", "r²SCAN DFPT electron–phonon coupling with its ground state, Boltzmann resistivity and Eliashberg equations (3 atoms, 9×9×9 k-mesh, 3×3×3 q-mesh, 26×26×26 fine k- and q-mesh): 6.7 min on 16 vCPUs (Intel Xeon).", "Together these used 1.8 vCPU-hours."]}}